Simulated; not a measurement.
{"formula": "Rb3BaNi2F9", "space_group": "P-3m1", "property": "orbital make-up of the electronic states", "method": {"name": "r²SCAN+U (U = 2.4 eV on Ni), with Löwdin's projections of the states", "program": "our DFT code", "known_error": "In our tests on eleven compounds of Cr to Ni, VASP's U, which acts on other orbitals than our DFT code's, gave the d states 1 to 9 points more of the valence edge, in one made the lowest empty state another band's, and moved the d states' centre up by up to 0.4 eV and the anion's p down by up to 0.6 in the five where those were compared, while another choice of orbitals often changes a share by 10 to 60% of itself."}, "notes": ["Our DFT code projects the states on free atoms' orbitals, made orthogonal by Löwdin's method, and our own script averages over energy, so counts and shares are approximate.", "A shell's centre is the mean energy of the middle 80% of its filled states, over all its element's atoms, and its marks are the means around their 10% and 90% points. Its count includes its share of the bonds, so a formally empty shell has one too.", "What a shell has below the lowest energy that is counted, as in the 2s bands of N, O and F, is left out, so its count can be short.", "Energies are from the valence-band top, and states are counted down to −12 eV, or −17 for Rb 4p and Ba 5p. A shell may have gaps between its marks, so its centre is a mean and needn't be a level. Weight in a distant band can pull a mark far out, and the centre too.", "The U lowers the filled states of the shell that it acts on and raises the empty ones, so these figures depend on its size.", "The shares of the highest filled and the lowest empty state are means over any states that are degenerate with them. Those within 0.3 eV can differ, since a flatter band nearby can outweigh that state.", "The rest of the states lies in shells that aren't named, such as most elements' outer s, or in no orbital, as between the atoms. Most metals' empty p shells aren't projected on, so their neighbours' counts and shares take in part of that weight.", "The empty d shell of Ba is projected on for the shares, and not for the counts.", "The d shell of Ba is wide enough to take in part of the neighbours' states, so its weight in the filled states can be too high.", "These states are calculated without spin–orbit coupling, which would split Ba 5p and Rb 4p.", "The remaining notes are on the crystal's structure and ground state.", "In our tests on five chlorides and bromides, the gap in r²SCAN with a U was up to 1.5 eV too narrow. We have tested no fluoride, whose gap may be several eV too narrow.", "r²SCAN+U can choose the wrong magnetic order, or give one to a crystal that really has none."], "values": {"filled_shells": {"Rb 4p": {"electrons_per_atom": 6.0, "centre_eV": -8.06, "lower_mark_eV": -8.4, "upper_mark_eV": -7.6}, "Ba 5p": {"electrons_per_atom": 5.9, "centre_eV": -9.69, "lower_mark_eV": -9.8, "upper_mark_eV": -7.3}, "Ni 3d": {"electrons_per_atom": 8.1, "centre_eV": -1.36, "lower_mark_eV": -4.1, "upper_mark_eV": 0.0}, "F 2p": {"electrons_per_atom": 5.8, "centre_eV": -2.12, "lower_mark_eV": -3.7, "upper_mark_eV": -0.8}}, "shares_within_0.3_eV_of_the_valence_band_top_percent": {"Ni 3d": 65, "F 2p": 34, "the rest": 1}, "shares_within_0.3_eV_of_the_conduction_band_bottom_percent": {"Ni 3d": 88, "F 2p": 8, "Ba 5d": 1, "the rest": 3}, "shares_of_the_highest_filled_state_percent": {"Ni 3d": 74, "F 2p": 25}, "shares_of_the_lowest_empty_state_percent": {"Ni 3d": 87, "F 2p": 6, "Ba 5d": 1, "the rest": 5}}, "structure": {"cell": {"a": 5.993, "c": 8.094}, "sites": [["Rb", "1a", 0, 0, 0], ["Rb", "2d", "1/3", "2/3", 0.275], ["Ba", "1b", 0, 0, 0.5], ["Ni", "2d", "1/3", "2/3", 0.8551], ["F", "3e", 0.5, 0, 0], ["F", "6i", 0.1784, 0.8216, 0.7121]], "relaxed_in": "r²SCAN+U (U = 2.4 eV on Ni)", "starting_structure": "a calculated one from the Alexandria database"}, "ground_state": {"method": "r²SCAN+U", "program": "our DFT code", "energy_above_hull_meV_per_atom": 60, "magnetic_order": "antiferromagnetic"}, "notes_on_the_results": {"notes": ["The highest energy at which Rb 4p holds most of the states is −7.54 eV, and the next band begins 2.85 eV above that. The highest energy at which Ba 5p holds most of the states is −9.54 eV, and the next band begins 1.05 eV above that."]}, "run_times": {"this_property": ["Our DFT code, r²SCAN+U single point with density of states, 2 runs (15 atoms, 75 k-points, 847-point k-mesh for the density of states, spin-polarised): 99 s each on 16 vCPUs (Intel Xeon).", "Of these, the runs added for the analysis of the shells (methods run: r²SCAN+U) used 26 vCPU-minutes.", "Of these, the runs added for the analysis of the band edges (methods run: r²SCAN+U) used 26 vCPU-minutes.", "A calculation may also rest on runs that weren't added for it."]}}